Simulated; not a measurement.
{"formula": "ScTi3Co4", "space_group": "P4/mmm", "property": "relaxed structure and formation energy", "method": {"name": "r²SCAN", "program": "dft", "known_error": "On magnetic metals in our tests, it missed measured formation enthalpies by 0.08 eV per atom and volumes by 2% on average. Its competing phases and elements may have used any of our builds. Put on one zero, their energies agreed within 0.13 meV per atom in nine of ten, but about one magnetic run in fifty ended in another state."}, "notes": ["A learned potential took the relaxation's first steps, and DFT finished it. No distortion of lower symmetry was looked for, except any that an order of spins or orbitals brings, so the crystal may be unstable against one.", "The hull is built from a list of measured and predicted phases of these elements, in the same method. Most of those were relaxed by a learned potential and then loosely by DFT, which in a few left the potential's cell as it was.", "In our tests the cohesive energies of 22 transition metals missed by 0.4 eV per atom on average, and a compound carries its elements' errors in proportion.", "The states at the Fermi level are averaged over about 0.1 eV.", "A label such as Ti1 counts that element's sites, in the structure's order.", "The formation energy is relative to hcp Sc (ferromagnetic in r²SCAN, unlike the real metal; the moments lower that metal by about 40 meV per Sc atom), ω-Ti (lower in r²SCAN than its usual form) and ferromagnetic fcc Co (lower in r²SCAN than its usual form).", "Our list of phases has no other structure of this formula, so none was compared.", "r²SCAN puts the magnetic metals Cr, Fe and Co too low in energy beside many of their compounds, so one that has been made can seem unstable, most of all where that element is among its competing phases. In our tests, the formation energies of CoSb, Co₂P, Zr₂Co, HfCo₂, FeGe, FeSi and Cr₃Si lay about 0.1 to 0.2 eV per atom above measured ones, but those of Pt's alloys with Cr or Fe (CrPt₃, FePt, FePt₃ and Fe₃Pt) lay about as far below.", "r²SCAN can give a metal moments that are too large, or that the real one lacks, and can choose the wrong order."], "structure": {"cell": {"a": 4.278, "c": 6.058}, "sites": [["Sc", "1a", 0, 0, 0], ["Ti", "1b", 0, 0, 0.5], ["Ti", "1c", 0.5, 0.5, 0], ["Ti", "1d", 0.5, 0.5, 0.5], ["Co", "4i", 0, 0.5, 0.261]], "relaxed_in": "r²SCAN", "before_relaxation": {"source": "a calculated one from the Alexandria database", "space_group": "P4/mmm", "cell": {"a": 4.265, "c": 6.027}, "sites": [["Sc", "1a", 0, 0, 0], ["Ti", "1b", 0, 0, 0.5], ["Ti", "1c", 0.5, 0.5, 0], ["Ti", "1d", 0.5, 0.5, 0.5], ["Co", "4i", 0, 0.5, 0.2616]]}}, "values": {"formation_energy_eV_per_atom": -0.379, "energy_above_hull_meV_per_atom": 18, "cohesive_energy_eV_per_atom": 5.0, "band_gap_eV": 0.0, "states_at_fermi_level_per_eV_per_atom": 0.47, "unenhanced_sommerfeld_coefficient_mJ_per_K2_per_mol_of_atoms": 1.11, "density_g_per_cm3": 6.35, "volume_Å3_per_atom": 13.86, "magnetic_order": "ferromagnetic", "kind_of_order_is_decided_in_this_method": true, "net_moment_μB_per_formula_unit": 2.88, "dimensions_of_bonding": 3, "is_polar": false, "nearest_neighbours_Å": {"Ti–Co": 2.58, "Sc–Co": 2.66}, "neighbours": {"Sc": "8 Co at 2.66 Å and 6 Ti at 3.03 Å", "Ti1": "8 Co at 2.58 Å, 4 Ti at 3.03 Å and 2 Sc at 3.03 Å", "Ti2": "8 Co at 2.66 Å, 4 Sc at 3.03 Å and 2 Ti at 3.03 Å", "Ti3": "8 Co at 2.58 Å and 6 Ti at 3.03 Å", "Co": "6 Ti (4 at 2.58 and 2 at 2.66 Å), 2 Sc at 2.66 Å and 5 Co (1 at 2.90 and 4 at 3.03 Å)"}, "lowest_mixture_of_other_formulas": [{"formula": "ScTi2Co3", "space_group": "P4/mmm", "share_of_atoms": 0.75, "formation_energy_eV_per_atom": -0.393, "structure_is_from": "OQMD"}, {"formula": "TiCo", "space_group": "Pm-3m", "share_of_atoms": 0.25, "formation_energy_eV_per_atom": -0.408, "structure_is_from": "the Materials Project"}], "energy_above_that_mixture_meV_per_atom": 18}, "notes_on_the_results": {"notes": ["The relaxed crystal is itself among the listed phases, one from Alexandria."]}, "run_times": {"relaxation_and_ground_state": ["The learned potential PET-OMat, first guess at the structure, which DFT may not use (8 atoms): 11 s on 4 vCPUs (AMD EPYC).", "r²SCAN single point, 2 runs (8 atoms, spin-polarised): 15 s (96 k-points) and 27 s (392 k-points, light settings) on 4 vCPUs (AMD EPYC).", "r²SCAN relaxation, 7 runs (spin-polarised): from 13 s (8 atoms, 384 k-points, 6 steps) to 36 s (16 atoms, 200 k-points, 6 steps) on 16 vCPUs (AMD EPYC), summing to 2.3 min.", "r²SCAN single point, 13 runs: from 9 s (8 atoms, 392 k-points, light settings) to 32 s (8 atoms, 768 k-points, spin-polarised) on 4 vCPUs (AMD EPYC), summing to 4.2 min.", "r²SCAN single point, 7 runs (spin-polarised): from 11 s (16 atoms, 200 k-points, light settings) to 38 s (32 atoms, 128 k-points, light settings) on 16 vCPUs (AMD EPYC), summing to 2.5 min.", "r²SCAN single point with band energies (8 atoms, 768 k-points, bands at 193 k-points, spin-polarised): 14 s on 16 vCPUs (AMD EPYC).", "Together these used 1.7 vCPU-hours."]}}